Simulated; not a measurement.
{"fragment": "EtCp", "formula": "C7H9", "abbreviations": {"EtCp": "ethylcyclopentadienyl, C7H9"}, "face": "δ-Ni₂Si(100)", "about": "Part of a network of reactions for the thermal atomic layer deposition of Ni2Si on itself. The slab was cut from the crystal at rev-vdW-DF2's lattice (a = 5.016, b = 3.715, c = 7.040 Å), and is 6.9 Å thick, with its lowest 44% of atoms held and Ni outermost. In rev-vdW-DF2 it had the lowest surface energy, by only 1 to 3%, of 57 endings of 9 low-index faces that aren't polar, each in its smallest cell, at chemical potentials midway between those of the film's equilibria with its two neighbouring solids. In rev-vdW-DF2's tests of this slab with Cl, CO and an adatom, a finer k-mesh than the energies' moved an energy of adsorption by up to 0.007 eV (0.5%), a wider cell (where the site was the same) by 0.009 eV (0.7%), and more held layers by 0.07 eV (5.0%), where the percentages are of those energies' mean size. The film is taken to be this form of the crystal, though it may grow in another, or be amorphous.", "method": "Plane-wave PAW DFT. rev-vdW-DF2 made the structures and vibrations, from starts that learned potentials proposed, and r²SCAN+rVV10, optB88-vdW and RPBE are single points on those structures. optB88-vdW is close kin to rev-vdW-DF2, so their agreement shows little, and RPBE has no dispersion, so it binds large fragments too weakly. A star marks what is adsorbed. Each fragment is alone in its cell on a clean face, where a film that grows is crowded and rough. Energies are electronic, with no zero-point energy unless they say so. The slab is Ni48Si24, with its lowest 32 atoms held, in a cell of 1.05 nm² by 25 Å, with a dipole correction. Its k-mesh is 2×2 shifted for structures and 3×3 for energies, which are extrapolated from a Gaussian smearing of 0.2 eV. Each energy had a search for lower electronic states. rev-vdW-DF2's also tested for a magnet, and the other methods have spin only where it found one. Free molecules and solids were relaxed in rev-vdW-DF2 too, in cells and meshes of their own, and each method has one cutoff for them and the slab. Atoms count as bonded within 1.22 times the sum of their covalent radii plus 0.1 Å, and hollows of different stacking aren't told apart. Wavenumbers are with the slab held still, so by the reduced mass the stretch of a bond to one of its atoms is too low, by up to about half where that atom is much the lighter.", "search": "The learned potential PET-MAD relaxed 112 starts, which were made by docking it at random sites. It then tried 96 changes to the lowest. Another learned potential relaxed 144 more starts. DFT relaxed 5 of the proposed structures.", "known_errors": ["Against 9 binding energies of H, O and small molecules on Ru, Rh and Ir, derived from measurements, the mean absolute error was 0.33 eV (29% of the mean size) in rev-vdW-DF2, 0.49 (43%) in r²SCAN+rVV10, 0.33 (29%) in optB88-vdW and 0.29 (25%) in RPBE. In rev-vdW-DF2, all of them were too strong. RPBE's error is mostly that of NH₃ and two alkanes, which it binds too weakly or not at all. In rev-vdW-DF2, 7 differences between them of over 0.2 eV (0.61 on average) were 25% off, and 100% had the right sign. So rev-vdW-DF2 missed our pass mark (0.2 eV and 25%, with differences under 50% off and 85% right in sign). Trends between faces are barely tested. No measured case had a halogen, a precursor or a large ligand, or was on Mo or a compound.", "A random 75 early fragments were searched again, about three times as hard and from another seed. In rev-vdW-DF2 that found a state over 0.1 eV lower (3% of a mean formation energy) in 6 of them, by at most 0.8 eV. The larger ones among them had had about 50 to 65 starts on PET-MAD, where later ones have 112."], "first_starts_that_became_something_else_on_PET-MAD": {"cyclo[C(CH2CH3)CHCCHCH]* + H*": 2, "cyclo[C(CH2CH3)CCHCHCH]* + H*": 1}, "formation_energy_eV": {"reaction": "7 CH4(g) → (EtCp)* + 9.5 H2(g)", "rev-vdW-DF2": 5.38, "r²SCAN+rVV10": 6.09, "optB88-vdW": 5.4, "RPBE": 7.61, "range": "2.23 eV, 36% of their mean size (0.71 eV without RPBE)", "signs": "agree"}, "in_rev-vdW-DF2": {"bonded": "C to 1 Ni (×4)", "bonds_to_the_slab_Å": {"C9–Ni(s)": [2.13], "C11–Ni(s)": [2.1], "C13–Ni(s)": [2.1], "C15–Ni(s)": [2.12]}, "own_bonds_Å": {"C1–C5": 1.53, "C5–C8": 1.49, "C8–C9": 1.43, "C9–C11": 1.43, "C11–C13": 1.48, "C8–C15": 1.43, "C13–C15": 1.43}, "bader_charge_e": -0.23, "bader_charges_e": {"C1": 0.02, "C5": 0.05, "C8": -0.02, "C9": -0.13, "C11": -0.12, "C13": -0.12, "C15": -0.13}, "work_function_eV": {"clean": 4.95, "with_it": 4.28}, "d_band_centre_of_the_bonded_atoms_when_clean_eV": -1.34, "largest_move_of_a_slab_atom_Å": 0.37, "wavenumbers_cm-1": "54 68 78 126 134 209 231 271 316 333 421 582 584 608 724 735 776 777 800 847 888 943 975 1000 1033 1044 1049 1172 1206 1234 1277 1285 1325 1357 1367 1392 1434 1442 1447 2858 2918 2926 2985 3012 3082 3089 3096 3103", "poses_and_their_eV_above_it_on_the_structures_mesh": [["C to 1 Ni (×4)", 0.0], ["C to 1 Ni (×4)", 0.04], ["C to 1 Ni (×5); H to 1 Ni; C to 2 Ni", 0.22], ["C to 1 Ni (×4)", 0.37]], "structure_Å": "C1 0.00 0.00 2.92; H2 -0.03 -0.63 3.82; H3 0.43 -0.60 2.10; H4 0.69 0.84 3.11; C5 -1.39 0.52 2.55; H6 -1.79 1.15 3.36; H7 -1.31 1.19 1.68; C8 -2.39 -0.54 2.24; C9 -3.80 -0.32 2.09; H10 -4.30 0.59 2.43; C11 -4.44 -1.57 1.82; H12 -5.46 -1.82 2.12; C13 -3.38 -2.61 1.81; H14 -3.60 -3.64 2.11; C15 -2.14 -1.94 2.10; H16 -1.22 -2.43 2.42; Ni(s) -4.57 -0.37 0.10; Ni(s) -2.16 -2.67 0.10"}, "run_times": ["a search for a fragment's poses with the learned potential PET-MAD (88 atoms): 714 s on 16 vCPUs (AMD EPYC).", "relaxations with a learned potential, and not DFT (88 atoms): 18 s on one shared H100.", "rev-vdW-DF2 relaxation of a slab, 6 runs (72 to 88 atoms): 23 to 606 s each on 16 vCPUs (AMD EPYC, Intel Xeon).", "rev-vdW-DF2 single point on a slab, with a search for lower electronic states, 3 runs (72 to 88 atoms): 17 to 305 s each on 16 vCPUs (AMD EPYC).", "r²SCAN+rVV10 single point on a slab, with a search for lower electronic states, 2 runs (72 to 88 atoms): 100 to 153 s each on 16 vCPUs (AMD EPYC).", "optB88-vdW single point on a slab, with a search for lower electronic states, 2 runs (72 to 88 atoms): 37 to 76 s each on 16 vCPUs (AMD EPYC, Intel Xeon).", "RPBE single point on a slab, with a search for lower electronic states, 2 runs (72 to 88 atoms): 30 to 81 s each on 16 vCPUs (AMD EPYC, Intel Xeon).", "rev-vdW-DF2 force constants of an adsorbate by finite differences in the DFT code, 3 runs (88 atoms): 399 to 2,695 s each on 16 vCPUs (AMD EPYC, Intel Xeon)."]}